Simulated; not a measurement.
{"formula": "Ra2NiNpO6", "space_group": "Fm-3m", "property": "orbital make-up of the electronic states", "method": {"name": "r²SCAN+U (U = 2.4 eV on Ni and 1 eV on Np), with Löwdin's projections of the states", "program": "dft", "known_error": "We haven't tested it with a U on an f shell, and without a U another choice of orbitals often changes a share by 10 to 60% of itself, and typically moves a centre by 0.1 eV, or by 0.3 for an early metal's d and 0.7 for a metal's p."}, "notes": ["The DFT code projects the states on free atoms' orbitals, made orthogonal by Löwdin's method, and our own script averages over energy, so counts and shares are approximate.", "A shell's centre is the mean energy of the middle 80% of its filled states, over all its element's atoms, and its marks are the means around their 10% and 90% points. Its count includes its share of the bonds, so a formally empty shell has one too.", "What a shell has below the lowest energy that is counted, as in the 2s bands of N, O and F, is left out, so its count can be short.", "Energies are from the valence-band top, and states are counted down to −12 eV. A shell may have gaps between its marks, so its centre is a mean and needn't be a level. Weight in a distant band can pull a mark far out, and the centre too.", "The U lowers the filled states of the shell that it acts on and raises the empty ones, so these figures depend on its size.", "In reality the 5f states of Np are much changed by spin–orbit coupling and by correlation, which are left out, so their figures are only a rough guide.", "The shares of the highest filled and the lowest empty state are means over any states that are degenerate with them. Those within 0.3 eV can differ, since a flatter band nearby can outweigh that state.", "The rest of the states lies in shells that aren't named, such as most elements' outer s, or in no orbital, as between the atoms. Most metals' empty p shells aren't projected on, so their neighbours' counts and shares take in part of that weight.", "The empty d shell of Ra is projected on for the shares, and not for the counts.", "The d shells of Ra and Np are wide enough to take in part of the neighbours' states, so their weight in the filled states can be too high.", "The remaining notes are on the crystal's structure and ground state.", "Nearly all the compounds of Ra from which the hull is built are copies of like elements' compounds, so a missing competing phase is likelier than usual.", "The ground state's moments on neptunium are the spins alone, without the orbital moments that spin–orbit coupling brings. The real moments on neptunium, and their order, may be quite different, or they may vanish.", "In our tests on oxides, the gap in r²SCAN with a U missed measured ones by 0.5 eV on average, and was about as often too wide as too narrow.", "With spin–orbit coupling a gap in r²SCAN+U is usually too narrow, so it needn't be nearer the real one than the gap without.", "r²SCAN+U can choose the wrong magnetic order, or give one to a crystal that really has none."], "caution": "The crystal's structure or ground state is in some doubt; see the notes after the results.", "values": {"filled_shells": {"Ni 3d": {"electrons_per_atom": 8.2, "centre_eV": -2.83, "lower_mark_eV": -4.9, "upper_mark_eV": -1.0}, "Np 6d": {"electrons_per_atom": 1.8, "centre_eV": -3.33, "lower_mark_eV": -7.9, "upper_mark_eV": -2.0}, "Np 5f": {"electrons_per_atom": 3.6, "centre_eV": -1.52, "lower_mark_eV": -2.9, "upper_mark_eV": -0.5}, "O 2p": {"electrons_per_atom": 4.9, "centre_eV": -2.03, "lower_mark_eV": -4.0, "upper_mark_eV": -0.6}}, "shares_within_0.3_eV_of_the_valence_band_top_percent": {"O 2p": 72, "Np 5f": 12, "Ni 3d": 8, "Ra 6d": 1, "the rest": 7}, "shares_within_0.3_eV_of_the_conduction_band_bottom_percent": {"Np 5f": 77, "O 2p": 15, "Ra 6d": 1, "the rest": 7}, "shares_of_the_highest_filled_state_percent": {"O 2p": 70, "Np 5f": 14, "Ni 3d": 9, "Ra 6d": 1, "the rest": 7}, "shares_of_the_lowest_empty_state_percent": {"Np 5f": 73, "O 2p": 13, "the rest": 14}, "other_spins_edge_below_the_valence_band_top_eV": 0.36, "other_spins_edge_above_the_conduction_band_bottom_eV": 0.48, "top_and_bottom_have_opposite_spins": false}, "structure": {"cell": {"a": 8.423}, "sites": [["Ra", "8c", 0.25, 0.25, 0.25], ["Ni", "4a", 0, 0, 0], ["Np", "4b", 0.5, 0.5, 0.5], ["O", "24e", 0.2532, 0, 0]], "relaxed_in": "r²SCAN+U (U = 2.4 eV on Ni and 1 eV on Np)", "starting_structure": "a guess, made by putting other elements into another crystal's structure, with its cell estimated from like compounds, by learned potentials and a fit to DFT's volumes"}, "ground_state": {"method": "r²SCAN+U", "program": "dft", "energy_above_hull_meV_per_atom": 0, "magnetic_order": "ferromagnetic"}, "notes_on_the_results": {"notes": ["The remaining notes are on the crystal's structure and ground state.", "The electrons with a U may settle in several states, and this is the lowest that a search found in this cell."]}, "run_times": {"this_property": ["r²SCAN+U single point with density of states, 2 runs (10 atoms, 5×5×5 k-mesh, 12×12×12 k-mesh for the density of states, spin-polarised): 13 to 16 s each on 16 vCPUs (Intel Xeon).", "Of these, the runs added for the analysis of the shells (methods run: r²SCAN+U) used 3.5 vCPU-minutes.", "Of these, the runs added for the analysis of the band edges (methods run: r²SCAN+U) used 4.3 vCPU-minutes.", "A calculation may also rest on runs that weren't added for it."]}}